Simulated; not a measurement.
{"formula": "YMgCuAu", "space_group": "F-43m", "property": "Bader charges", "method": {"name": "r²SCAN, with Bader's analysis of the density", "program": "our DFT code", "known_error": "In our tests on over 100 crystals, our DFT code's and VASP's mean charges of an element differed by 0.01 e in the median, and by about 0.3 e at most, in perchlorates, where our DFT code's match a calculation with all the electrons."}, "notes": ["A Bader charge is not an oxidation state: in a salt it's usually smaller, and in an alloy it also counts how the atoms share the space.", "Our own script averages the atoms' charges, and gives any maximum of the density on a bond between two like atoms of a non-metal or metalloid to those atoms.", "Electrons between the atoms, as in an electride, count as an atom's unless the density has a maximum there.", "The values leave out spin–orbit coupling."], "values": {"mean_charges_e": {"Y": 1.68, "Mg": 1.53, "Cu": -1.12, "Au": -2.08}, "mean_basin_volumes_Å3": {"Y": 15.0, "Mg": 6.6, "Cu": 23.3, "Au": 32.7}}, "structure": {"cell": {"a": 6.77}, "sites": [["Y", "4a", 0, 0, 0], ["Mg", "4b", 0.5, 0.5, 0.5], ["Cu", "4c", 0.25, 0.25, 0.25], ["Au", "4d", 0.75, 0.75, 0.75]], "relaxed_in": "r²SCAN", "starting_structure": "a calculated one from the Alexandria database"}, "ground_state": {"method": "r²SCAN", "program": "our DFT code", "energy_above_hull_meV_per_atom": 74, "magnetic_order": "none"}, "run_times": {"this_property": ["Our DFT code, r²SCAN single point with Bader charges (4 atoms, 14×14×14 k-mesh): 12 s on 4 vCPUs (AMD EPYC)."]}}